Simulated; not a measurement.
{"formula": "LaScGa4", "space_group": "P6/mmm", "property": "optical response and colour of a metal", "method": {"name": "r²SCAN", "program": "dft", "known_error": "In our tests on 21 metals, its reflectance near 633 nm missed the measured one by 4 percentage points in the median, but by 19 to 28 in copper, TiN and AuAl₂, and in an earlier test by 38 in VN."}, "notes": ["The spectrum is that of independent particles, without local fields or spin–orbit coupling. The free electrons' damping isn't calculated, but taken as 0.1 eV. The transitions between bands are smeared by 0.1 eV, and their lifetimes, which would smooth peaks and dips, are left out.", "A reflectance is a flat surface's at normal incidence, and the colour is that of its mirror reflection in daylight. They and ε are means over polarisations. The film is free-standing and has that mean ε, and the sunlight is AM1.5G. The sphere is far smaller than the wavelength, and a value for a range is a mean over photon energy. The dip is the lowest clear local minimum from 390 to 750 nm, and its place is only rough.", "r²SCAN misplaces the f levels of La, so the transitions from or to them are unreliable.", "The lowest plasmon is taken as the first energy at which ε₁ rises through zero with an ε₂ under 2, or under 5 if that zero is sharp. The strongest peak of energy loss can lie far higher. Over 8 eV ε₁ often grazes zero, so the plasmon can be many eV wide, and another zero could have counted. Its energy hasn't been tested against measurement."], "caution": "The crystal's structure or ground state is in some doubt; see the notes after the results.", "values": {"unscreened_plasma_energy_of_free_electrons_eV": 4.12, "least_unscreened_plasma_energy_over_polarisations_eV": 3.86, "polarisation_of_plasmon_and_onset": "none, as they are those of the mean ε", "lowest_plasmon_eV": 13.96, "interband_onset_eV": null, "reflectance_percent": {"450 nm": 49, "550 nm": 58, "633 nm": 53, "650 nm": 54}, "permittivity_at_633_nm": {"ε1": 0.36, "ε2": 20}, "dip_in_reflectance": {"wavelength_nm": 440, "reflectance_percent": 49}, "interband_ε2": {"0.5 eV": 36, "0.75 eV": 36, "1 eV": 33, "1.25 eV": 33, "1.5 eV": 35, "2 eV": 20, "3 eV": 16, "5 eV": 8.9}, "colour_CIELAB": {"L*": 79, "a*": -6, "b*": 5, "C*": 8}, "sunlight_absorbed_by_an_opaque_piece_percent": 42, "daylight_through_a_10_nm_film_percent": 21, "width_of_hyperbolic_range_eV": 0.0, "absorption_of_a_small_sphere_in_water_um2_per_um3": {"400 to 700 nm": 14, "700 to 1350 nm": 4.4}, "mean_interband_ε2_from_800_to_2500_nm": 35}, "structure": {"cell": {"a": 4.363, "c": 7.384}, "sites": [["La", "1a", 0, 0, 0], ["Sc", "1b", 0, 0, 0.5], ["Ga", "4h", "1/3", "2/3", 0.2854]], "relaxed_in": "r²SCAN", "starting_structure": "a calculated one from the Alexandria database"}, "ground_state": {"method": "r²SCAN", "program": "dft", "energy_above_hull_meV_per_atom": 49, "magnetic_order": "none"}, "notes_on_the_results": {"notes": ["The free electrons' plasma energy is 4.12 eV (4.2 across c and 3.9 along c). The mean ε₁ first rises through zero at 0.75 eV, but with an ε₂ of 40 that is too damped to count as a plasmon. The lowest zero that is sharp, or has little loss, is the plasmon at 13.96 eV.", "Up to 8 eV, the mean ε₂ of the transitions between bands has local peaks of 37 at 0.6 eV and 37 at 1.4 eV. It is already over 1 at 0.3 eV, the lowest energy that is looked at, so no onset is given. A clear window, in which it stays under 1 just above the plasmon, is looked for only where the plasmon lies under 5 eV.", "At 633 nm, by axis, ε is 1.6 + 17i across c and −2.1 + 26i along c. Depending on the polarisation, it reflects 49% across c and 59% along c, a contrast of 10 points.", "The absorption of a small sphere of it in water has no strong, clear peak between 0.5 and 5 eV, but rises to 60 μm² per μm³ by 5 eV. The sphere's plasmon needs ε₁ near −3.5 and a small ε₂.", "From 3.06 eV to 3.58 eV, ε₁ is negative for one polarisation and positive for another, and that is the widest of several such stretches. But to count as hyperbolic it has to be larger in size than ε₂ in both, and no such range is 0.05 eV wide. Within that stretch it comes nearest at 3.40 eV, where ε is 3.3 + 17i across c and −4.6 + 12i along c.", "The remaining notes are on the crystal's structure and ground state.", "Started from a learned potential's guess instead, DFT relaxes the crystal into another form, with space group P6/mmm and 21.09 Å³ per atom, which is 18 meV per atom lower, and which the energy above the hull doesn't count."]}, "run_times": {"this_property": ["r²SCAN single point with independent-particle optics (6 atoms, 600 k-points, 92 bands, k·p interpolation between the k-points): 32 s on 4 vCPUs (AMD EPYC)."]}}